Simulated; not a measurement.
{"formula": "CuAlTeSe", "space_group": "Cc", "property": "self-trapping of a carrier as a small polaron", "of": {"carrier": "hole"}, "method": {"name": "r²SCAN supercell at one k-point, searched from several distortions in PBEsol, with the carrier's self-interaction avoided by taking its energy from an orbital of the distorted, neutral cell and its forces from a run with a twentieth of it", "program": "VASP 6.6.1, with our DFT code for the permittivities", "known_error": "In 34 cases in oxides and halides, of which only three were free holes, it agreed with measurement on whether a carrier traps itself."}, "notes": ["A starting distortion around a single atom was calculated for Cu, Te and Se, and for no other element.", "The values leave out spin–orbit coupling.", "The remaining notes are on the crystal's structure and ground state.", "r²SCAN puts Cu's and Ag's filled d levels too high, so such a compound's gap is typically 0.6 to 1.1 eV too narrow, and can close."], "values": {"trapping_energy_eV": 0.0}, "structure": {"cell": {"a": 8.228, "b": 8.225, "c": 7.037, "beta": 124.99}, "sites": [["Cu", "4a", 0, 0.1375, 0], ["Al", "4a", 0.0245, 0.3869, 0.499], ["Te", "4a", 0.1355, 0.1218, 0.7498], ["Se", "4a", 0.1385, 0.3758, 0.2491]], "relaxed_in": "r²SCAN", "starting_structure": "a calculated one from the Open Quantum Materials Database"}, "ground_state": {"method": "r²SCAN", "program": "our DFT code", "energy_above_hull_meV_per_atom": 16, "magnetic_order": "none"}, "notes_on_the_results": {"notes": ["The supercell has 48 atoms, and its images lie 10.8 Å apart. In that cell, at one mean-value k-point, away from Γ, VASP relaxed seven starting distortions with PBEsol, in which none bound the hole, and then the likeliest of them with r²SCAN. In r²SCAN, at that k-point, the undistorted cell's highest filled orbital is 60% on Cu, 19% on Te and 19% on Se, counting only what lies within spheres about the atoms.", "No self-trapped hole was found. From the likeliest starting structure it spread too far to count as localised in both functionals, even when the forces that it exerts on the atoms were artificially increased. So the trapping energy is given as 0. A large polaron, wider than the cell, isn't ruled out."]}, "run_times": {"this_property": ["Our DFT code, r²SCAN single point (8 atoms, 60 k-points): 10 s on 4 vCPUs (Intel Xeon).", "Our DFT code, r²SCAN DFPT Γ-point phonons, permittivity and Born charges with their ground state (8 atoms, 75 k-points, 320-point k-mesh for the density and further k-points of its own for the field's response): 83 s on 16 vCPUs (AMD EPYC)."]}}